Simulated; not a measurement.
{"formula": "Ba2ZnPtO6", "space_group": "Fm-3m", "property": "optical response and colour of a metal", "method": {"name": "r²SCAN", "program": "dft", "known_error": "In our tests on 21 metals, its reflectance near 633 nm missed the measured one by 4 percentage points in the median, but by 19 to 28 in copper, TiN and AuAl₂, and in an earlier test by 38 in VN."}, "notes": ["The spectrum is that of independent particles, without local fields or spin–orbit coupling. The free electrons' damping isn't calculated, but taken as 0.1 eV. The transitions between bands are smeared by 0.1 eV, and their lifetimes, which would smooth peaks and dips, are left out.", "A reflectance is a flat surface's at normal incidence, and the colour is that of its mirror reflection in daylight. They and ε are means over polarisations. The film is free-standing and has that mean ε, and the sunlight is AM1.5G. The sphere is far smaller than the wavelength, and a value for a range is a mean over photon energy. The dip is the lowest clear local minimum from 390 to 750 nm, and its place is only rough.", "These are the figures of the magnetic order that is given, and can change much with that order. The plasma energy and colour can be far off if the moments are false.", "The lowest plasmon is taken as the first energy at which ε₁ rises through zero with an ε₂ under 2, or under 5 if that zero is sharp. The strongest peak of energy loss can lie far higher.", "The remaining notes are on the crystal's structure and ground state.", "Without a U, r²SCAN can turn an insulating oxide or halide with moments into a metal.", "The magnetic orders were compared without spin–orbit coupling, which is strong on Pt, and can change which is lowest.", "r²SCAN can give a metal moments that are too large, or that the real one lacks, and can choose the wrong order."], "caution": "The crystal's structure or ground state is in some doubt; see the notes after the results.", "structure": {"cell": {"a": 8.1}, "sites": [["Ba", "8c", 0.25, 0.25, 0.25], ["Zn", "4a", 0, 0, 0], ["Pt", "4b", 0.5, 0.5, 0.5], ["O", "24e", 0.2575, 0, 0]], "relaxed_in": "r²SCAN", "starting_structure": "a calculated one from the Alexandria database"}, "values": {"unscreened_plasma_energy_of_free_electrons_eV": 1.2, "lowest_plasmon_eV": 0.62, "interband_onset_eV": null, "width_of_clear_window_above_plasmon_eV": 0.0, "reflectance_percent": {"450 nm": 15, "550 nm": 9, "633 nm": 25, "650 nm": 27}, "permittivity_at_633_nm": {"ε1": 0.9, "ε2": 4.3}, "dip_in_reflectance": {"wavelength_nm": 550, "reflectance_percent": 9}, "interband_ε2": {"0.5 eV": 3.4, "0.75 eV": 7.1, "1 eV": 4.4, "1.25 eV": 3.1, "1.5 eV": 5.0, "2 eV": 3.5, "3 eV": 0.88, "5 eV": 4.2}, "colour_CIELAB": {"L*": 40, "a*": 22, "b*": -9, "C*": 24}, "sunlight_absorbed_by_an_opaque_piece_percent": 78, "daylight_through_a_10_nm_film_percent": 83, "absorption_of_a_small_sphere_in_water_um2_per_um3": {"400 to 700 nm": 8.5, "700 to 1350 nm": 8.5}, "mean_interband_ε2_from_800_to_2500_nm": 4.5}, "ground_state": {"method": "r²SCAN", "program": "dft", "energy_above_hull_meV_per_atom": 27, "magnetic_order": "ferromagnetic"}, "notes_on_the_results": {"notes": ["With the transitions between bands, the lowest plasmon lies at 0.62 eV, where the mean ε₁ rises through zero and ε₂, with the free electrons' part, is 3.5. With such a loss a zero counts only if its width is under a fifth of its energy, and this one's width is 0.12 eV, which depends on the assumed damping.", "Up to 8 eV, the mean ε₂ of the transitions between bands has local peaks of 7.9 at 0.8 eV, 6.2 at 1.7 eV and 6.4 at 3.9 eV. It is already over 1 at 0.3 eV, the lowest energy that is looked at, so no onset is given. But it falls under 1 higher up. Counting only energies below 5 eV, it stays there longest from 2.38 eV, and that stretch ends at 3.04 eV. It is over 1 at the plasmon, so no clear window, in which it would stay under 1, opens there.", "Between 0.5 and 5 eV, a small sphere of it in water absorbs with its most prominent peak at 1.99 eV, where its cross-section for each volume is 24 μm² per μm³ and ε is 0.84 + 3.7i. By 5 eV that cross-section has risen further, to 36. The sphere's plasmon needs ε₁ near −3.5 and a small ε₂.", "The remaining notes are on the crystal's structure and ground state.", "By the formula's charges, its Pt has four 5d electrons, and in an octahedron spin–orbit coupling usually leaves such an ion with no moment (J = 0). So the real crystal may well have no moments on Pt, and no order of them. In our tests K₂OsBr₆ and Ba₂YIrO₆ kept their moments even with the coupling, though both are really non-magnetic (Warzanowski et al., doi:10.1103/PhysRevB.108.125120, 2023; and Hammerath et al., arXiv:1707.06027, 2017)."]}, "run_times": {"this_property": ["r²SCAN single point with independent-particle optics (10 atoms, 9×9×9 k-mesh, 101 bands, k·p interpolation between the k-points, spin-polarised): 70 s on 4 vCPUs (AMD EPYC)."]}}